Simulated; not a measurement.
{"formula": "IrS2", "space_group": "Pnma", "property": "relaxed structure and ground state", "method": {"name": "r²SCAN-L", "program": "VASP 6.6.1", "in_general": "The crystal is relaxed with density functional theory in VASP, a plane-wave PAW code, using r²SCAN-L, a meta-GGA functional that takes the density's Laplacian in place of the orbitals' kinetic energy, with spin. DFT starts from a learned potential's guess (PET-MAD or PET-OMat) where that lies near the starting structure, and from the starting structure too where the guess goes far. A few collinear magnetic orders are tried wherever a moment survives, and the relaxation keeps the starting symmetry unless such an order lowers it. All this is at 0 K, for perfectly ordered crystals, without zero-point energy, spin–orbit coupling, a Hubbard U or long-range dispersion forces. VASP gives the energies, forces and stresses, and our own optimiser moves the atoms and the cell, with the stress corrected for the finite cutoff. With moments it converges badly in VASP at these settings. In our tests on 16 small magnets a tenth of its runs failed, and only four crystals had a result after four or more hours on 16 CPUs. Four elements that it doesn't take here converged in it to energies that seem too low by over 0.1 eV per atom, and a compound could do the same.", "caveats": ["In our tests this functional took one or more elements, which it isn't run on, to energies that seem too low by over 0.1 eV per atom. A compound could do the same."]}, "values": {"volume_Å3_per_atom": 17.11, "density_g_per_cm3": 8.29, "formation_energy_eV_per_atom": -0.484, "band_gap_eV": 0.49, "least_direct_gap_eV": 0.61, "magnetic_order": "none"}, "structure": {"cell": {"a": 20.088, "b": 3.596, "c": 5.686}, "sites": [["Ir", "4c", 0.0769, 0.25, 0.0737], ["Ir", "4c", 0.3043, 0.25, 0.0595], ["S", "4c", 0.1233, 0.25, 0.4537], ["S", "4c", 0.2628, 0.25, 0.6815], ["S", "4c", 0.3599, 0.25, 0.4354], ["S", "4c", 0.4915, 0.25, 0.7236]], "relaxed_in": "r²SCAN-L", "starting_structure": "a measured one from the Crystallography Open Database", "before_relaxation": {"space_group": "Pnma", "cell": {"a": 19.791, "b": 3.567, "c": 5.624}, "sites": [["Ir", "4c", 0.0769, 0.25, 0.076], ["Ir", "4c", 0.3038, 0.25, 0.0599], ["S", "4c", 0.1247, 0.25, 0.4531], ["S", "4c", 0.2631, 0.25, 0.672], ["S", "4c", 0.3585, 0.25, 0.4388], ["S", "4c", 0.4908, 0.25, 0.727]]}}, "measured": ["Measured at an unlisted temperature: a = 19.791 Å, b = 3.567 Å and c = 5.624 Å (Jobic et al., Journal of Solid State Chemistry 89, 315, 1990; COD 1538595). The relaxed volume is 3.5% larger. In the measured cell, the relaxed fractional coordinates put every atom within 0.06 Å of its measured place. One S atom's nearest S in the measured crystal lies at 2.30 Å, and in the relaxed one those two lie 2.40 Å apart. Either the calculation or the measurement may be at fault, since published coordinates are often much less sure than the cell."], "notes_on_the_results": {"notes": ["Relaxed IrS₂: space group Pnma, 24 atoms in the primitive cell, 17.11 Å³ per atom, 8.29 g/cm³", "Neighbours: Ir1 has 6 S at 2.34 to 2.42 Å [IrS₆ octahedron, angles 81 to 101°]. Ir2 has 6 S at 2.31 to 2.41 Å [IrS₆ octahedron, angles 81 to 100°]. S1 has 3 Ir (1 at 2.35 and 2 at 2.39 Å). S2 has 3 Ir (1 at 2.31 and 2 at 2.35 Å) and 1 S at 2.40 Å. S3 has 3 Ir (2 at 2.34 and 1 at 2.41 Å) and 1 S at 2.40 Å. S4 has 3 Ir (1 at 2.41 and 2 at 2.42 Å). The shortest Ir–Ir distance is 3.60 Å.", "Formation energy: −0.484 eV per atom, from fcc Ir (space group Fm-3m) and orthorhombic S₈ (space group Fddd).", "Magnetism: no moments survive from a start with parallel spins.", "Band gap (r²SCAN-L): 0.49 eV, indirect, from a point near k = (0, 0.15, 0.17) to a point near k = (0, 0, 0.11). At their nearest, the two edges' k-points lie 0.27 Å⁻¹ apart. The least direct gap is 0.61 eV, at a point near k = (0, 0, 0.06). Here k is in the reciprocal axes of the conventional cell."]}, "run_times": {"this_calculation": ["VASP, r²SCAN-L single point, 3 runs (24 atoms): from 2.2 min (18 k-points, spin-polarised, light settings) to 5.2 min (48 k-points) on 16 vCPUs (AMD EPYC), summing to 12 min.", "The learned potential PET-OMat, finite-difference Hessian to precondition DFT's relaxation (24 atoms): 9 s on 4 vCPUs (AMD EPYC).", "VASP, r²SCAN-L relaxation (24 atoms, 24 k-points, 4 steps): 6.0 min on 16 vCPUs (AMD EPYC).", "VASP, r²SCAN-L single point with band energies (24 atoms, 48 k-points, bands at 113 k-points): 15 min on 16 vCPUs (AMD EPYC).", "Together these used 8.7 vCPU-hours."]}}